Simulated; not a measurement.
{"formula": "C14H30CuN8O2S2", "space_group": "P-1", "property": "effective masses", "method": {"name": "r²SCAN+rVV10 without spin–orbit coupling or phonons, as the bare bands' conductivity masses, averaged over each edge's carriers at 300 K", "program": "The DFT code and BoltzTraP2 26.3.1"}, "notes": ["A carrier's mass is the harmonic mean over directions.", "The distance to the next band is the least at one k-point, among the states within 0.1 eV of the edge.", "A density-of-states mass is that of one band with both spins which would hold as many carriers.", "The moments are held in their order, which a real crystal may have lost at 300 K. Another order, even of nearly the same energy, can halve or double a heavy mass.", "Values are capped at 50 mₑ. A heavier mass is only rough, and the interpolation's noise can make it far too light.", "Coordinates of k are in the reciprocal axes of the conventional cell.", "The remaining notes are on the crystal's structure and ground state.", "Without a U, the gap in r²SCAN+rVV10 of a compound with moments on an open d shell can be several times too narrow.", "r²SCAN+rVV10 can choose the wrong magnetic order, or give one to a crystal that really has none."], "caution": "Some of these results are doubtful; see the notes after them.", "values": {"electron_mass_mₑ": 8.1, "electron_masses_by_direction_mₑ": {"along b": 3.4, "at 24° from c": 15, "normal to the bc plane": "over 50"}, "electron_density_of_states_mass_mₑ": 5.3, "effective_density_of_conduction_states_at_300_K_per_cm3": 3.1e+20, "conduction_bottom_at": "Γ", "distance_to_the_next_conduction_band_of_its_spin_eV": 2.72, "distance_to_the_conduction_bottom_of_the_other_spin_eV": 2.77, "hole_mass_mₑ": 5.1, "hole_masses_by_direction_mₑ": {"at 4° from b": 2.0, "at 16° from [10−1]": 18, "at 24° from [111]": 36}, "hole_density_of_states_mass_mₑ": 3.8, "effective_density_of_valence_states_at_300_K_per_cm3": 1.9e+20, "valence_top_at": "zone-boundary point k = (−0.5, 0.5, 0.5)", "distance_to_the_next_valence_band_of_its_spin_eV": 0.65, "distance_to_the_valence_top_of_the_other_spin_eV": 0.51}, "structure": {"cell": {"a": 6.943, "b": 9.193, "c": 9.402, "alpha": 112.72, "beta": 106.79, "gamma": 103.03}, "sites": [["Cu", "1a", 0, 0, 0], ["C", "2i", 0.0252, 0.04, 0.3355], ["C", "2i", 0.026, 0.7703, 0.1497], ["C", "2i", 0.0324, 0.2848, 0.2812], ["C", "2i", 0.0303, 0.6793, 0.8664], ["C", "2i", 0.2904, 0.2207, 0.7829], ["C", "2i", 0.3527, 0.391, 0.7832], ["C", "2i", 0.4312, 0.7823, 0.6078], ["O", "2i", 0.4224, 0.5426, 0.1771], ["N", "2i", 0.0559, 0.2303, 0.0154], ["N", "2i", 0.055, 0.9024, 0.79], ["N", "2i", 0.0579, 0.1418, 0.7353], ["N", "2i", 0.36, 0.7131, 0.4589], ["H", "2i", 0.0186, 0.3618, 0.8756], ["H", "2i", 0.0358, 0.4579, 0.1795], ["H", "2i", 0.0217, 0.9046, 0.5601], ["H", "2i", 0.032, 0.6544, 0.6283], ["H", "2i", 0.2025, 0.089, 0.3848], ["H", "2i", 0.2033, 0.8318, 0.2078], ["H", "2i", 0.2096, 0.3334, 0.3478], ["H", "2i", 0.2075, 0.7287, 0.9336], ["H", "2i", 0.221, 0.2977, 0.0733], ["H", "2i", 0.2204, 0.9388, 0.828], ["H", "2i", 0.2528, 0.3748, 0.6597], ["H", "2i", 0.3245, 0.4847, 0.8806], ["H", "2i", 0.3303, 0.1324, 0.6893], ["H", "2i", 0.3943, 0.2402, 0.9075], ["H", "2i", 0.3999, 0.6085, 0.278], ["S", "2i", 0.4679, 0.1195, 0.1845]], "relaxed_in": "r²SCAN+rVV10", "starting_structure": "a measured one from the Crystallography Open Database"}, "ground_state": {"method": "r²SCAN+rVV10", "program": "dft", "energy_above_hull_meV_per_atom": 180, "magnetic_order": "ferromagnetic", "kind_of_order_is_decided_in_this_method": false}, "notes_on_the_results": {"notes": ["Electrons, whose edge lies at Γ: 3.35 mₑ along b, 14.6 at 24° from c and 400 normal to the bc plane, with a harmonic mean of 8.13. Their density-of-states mass, that of one band with both spins which would hold as many carriers as all their valleys do, is 5.33 mₑ. At the edge's own wavevector, the next band of its spin lies 2.91 eV higher. Among the states within 0.1 eV of the edge, that vertical distance falls to about 2.72 eV. The other spin's edge lies about 2.77 eV higher.", "The gap of these bands, 1.48 eV, is well under HSE06's, 3.47, but HSE06 can overstate the gaps of such compounds, so either may be the nearer.", "The remaining notes are on the crystal's structure and ground state.", "Its volume ends 6% smaller than in the measured structure from which it began. The calculation leaves out thermal and zero-point expansion.", "The magnetic order is undecided, since the lowest states are too close to rank with confidence.", "The gap depends on the order: in r²SCAN+rVV10 and on the same k-points, another state, with opposed spins and no net moment, has a gap that is 0.11 eV wider."], "on_the_method": {"known_error": "We have no test on magnets or on crystals of molecules or on bands as narrow as its electrons' and holes', whose masses depend strongly on the functional, and whose real carriers often hop as small polarons."}}, "run_times": {"this_property": ["r²SCAN+rVV10 single point with band energies, 5 runs (57 atoms, 96 k-points, spin-polarised): from 41 s (bands at 20 k-points) to 1.8 min (bands at 320 k-points) on 16 vCPUs (AMD EPYC), summing to 6.6 min.", "BoltzTraP2, band interpolation and Boltzmann transport (57 atoms, 2 bands, 341 irreducible k-points): 5 s on 4 vCPUs (AMD EPYC).", "Together these used 1.8 vCPU-hours."]}}